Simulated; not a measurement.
{"film": "amorphous In–Sc oxide (In:Sc = 5:1)", "defect": "one added H", "series": "Added H atoms in amorphous In–Sc oxide (In:Sc = 5:1), from site to site", "method": "Plane-wave PAW DFT in our DFT code, at the one k-point (¼, ¼, ¼) and at the film's own fixed lattice. r²SCAN found the structures, with the middle of a smooth cutoff at 330 eV in the searches and then at 540 eV. HSE06, DD-PBE0 and HISS are single points at those structures, at 510 eV. DD-PBE0 has 1/ε∞ = 0.246 of exact exchange, by the film's calculated ε∞, and HISS is a double range-separated hybrid. An even number of electrons was relaxed without spin, and then tested for a lower magnetic state in r²SCAN, but in the hybrids only at saddles with a narrow gap. \"HSE06, relaxed\" is no single point, but has each structure converged again in HSE06. At each charge DFT relaxed starting structures about the site, and for a full shell that stayed there a learned potential proposed more. The lowest form at the site was taken, which needn't be the lowest in the cell. Where hops were searched, it then settled, step by step, into any lower minimum that it reaches with its electrons kept, either over less than 0.2 eV or, if that minimum is no hop away, by a way no higher than its lowest hop. Values are for the settled form unless they say otherwise. H was searched throughout one sphere, of radius 3.5 Å about an O, so its forms lie at different places. At +1 it's a hydroxyl. At −1 it was searched as H⁻ on metal, and separately as a hydroxyl beside two electrons that metals trap within 4.2 Å of the H, and a level takes the lower of those in each method unless it says otherwise. That second search mostly began by drawing two metals together as the O between them made way, or by making room for a lone pair on any Sn, Sb or Ge. It had no learned potential, hops or settling, so how fast its form arises is unknown, and charge 0 wasn't started from it. A hop moves an O or H by over 1.5 Å to another site, or changes what an H is bonded to. It keeps any trapped electrons at every minimum and saddle on its way, and in r²SCAN has a barrier back of at least 0.15 eV. Its barrier is r²SCAN's highest saddle over the start, with no zero-point energy or correction for images. Where it has several, those within 0.1 eV of that one were tested too, and some lower ones, as where its prefactor is large. Its rate adds the waiting time over any of them that lengthens the wait by a quarter or more in some method. An untested one may still be the slowest. A rate is along that one way, and counts no time in any minimum but the start. A hop's end may fall further. A single hop may be undone, so these aren't the activation energies of diffusion. Climbing-image nudged elastic bands (NEBs) ran towards the likeliest neighbouring minima. A saddle was sought at each hump, and any that converged was relaxed down both sides, until saddles, or NEBs with no hump, joined the two ends, or a few rounds had run. The lowest hops found are given, with each sort of end in turn. Rates are from harmonic transition-state theory with quantum modes and no thermal expansion, times Skodje and Truhlar's tunnelling factor for a parabolic barrier. A prefactor is one saddle's rate divided by exp(−barrier/kT), so it includes the zero-point energy, which the barrier leaves out. Every method's rate has r²SCAN's prefactor, in which any other mode within 15 cm⁻¹ of zero counts as 15. The modes are the whole cell's, at the lower cutoff. Structures and charges are r²SCAN's. A metal counts as bonded to O and to H within 2.65 and 2.45 Å for In and 2.7 and 2.5 Å for Sc. A bond to O is broken or made if it passes that by 0.15 Å on both sides. Coordinates are in Å from the O, the vacant site, the H or the middle of two H.", "film's_making": "The film is modelled by 6 cubic and periodic cells of 150 atoms, with no surface and no hydrogen of their own. They're fully oxidised (In at +3, Sc at +3), so no cation dopes them, and they have no carriers. A learned potential cooled each from a melt, at 30 K/ps from 1,900 to 700 K, at no pressure. Its cations began mixed at random, and cells so small can't show whether they would separate. 2 more of this film's cells were dropped for beginning to crystallise. r²SCAN relaxed the cells to zero pressure, though a cube keeps a shear stress, mostly of 1 to 2 GPa, and aged them: it put a vacancy (neutral, and +2) or a proton at each O, or a hydride beside each metal atom, relaxed, undid that and relaxed again, and kept forms that were over 0.04 eV lower with no O–O or metal–metal bond. A wider search can still find lower ones. A sputtered or ALD film isn't made so, and its structure may differ.", "known_errors": "A random sample of defects was repeated, across some tens of amorphous oxides of In or Sn with various other cations. At the same structures, 55 r²SCAN barriers differed in VASP by 0.04 eV (root mean square; 5% of their mean). Against the RPA at the same structures, 227 barriers differed by 14% of their mean in r²SCAN, 8% in HSE06, 7% in DD-PBE0 and 18% in HISS (root mean squares). On average r²SCAN's were 7% lower, and HISS's 7% higher. The following tests are of the same methods in amorphous In–Ga–Zn oxides, and not in this film. At 34 sites r²SCAN's search was repeated with twice the effort and another seed. Of their 50 lowest barriers, 37 stayed within 0.05 eV. The rest moved by a median of 24%, and three several-fold, mostly as the defect began in another form. At the full cutoff and with opposite finite differences, 12 hops' r²SCAN prefactors moved by 0.08 of a decade (root mean square; 20%), but the harmonic approximation itself wasn't tested. Converged again in cells eight times as large, in r²SCAN at the lower cutoff, 61 barriers moved by 0.10 eV (root mean square; 12% of their mean), and most where the defect rearranges the film widely. Nine more had saddles whose filled level lay over r²SCAN's conduction edge or within 0.3 eV of it, and at least four of those ionised. Even with their electrons kept at the defect, the nine fell by 25% on average (17% in HSE06 at those structures), and two by over 75%. ", "lab_check": "Nothing that this method gives for defects in this film has been checked against measurements. Against six measured amorphous oxides with Sn or Mg, HSE06's gaps were on average 31% too narrow, and HISS's and DD-PBE0's 12 and 15% off (root mean squares). What follows is of the same method in oxides of In, Ga and Zn alone. We found no measurement of single hops in a film, or of H⁻'s, so only H⁺'s long-range diffusion was tested. For H⁺ in crystalline In₂O₃, HSE06's diffusivity at 450 °C was 6 times the measured one, within our bar of 30 times, but its activation energy was 44% (0.21 eV) too high, which misses our bar of 25%. In amorphous InGaZnO₄, HSE06's diffusivity (a geometric mean of eight cells) was off from four measured ones by a factor of 12 (from the logarithms' root mean square), within the bar of 30, being about 12 times too low at 100 °C and 19 times too high at 400. Its activation energy was 54% (0.44 eV) over the slope through those four, which misses the bar of 25%, and the other methods' were 46 to 68% over. The search was widened after the first comparison, in which HSE06 had a factor of 14 and 61%. The four are from one study, by way of a later paper's figure, of films rich in H whose ratio we took to be 1:1:1, and don't lie on one line: deuterium's slope up to 200 °C is 0.89 eV, and H's from 300 °C is 1.29. In crystalline ZnO, where we set no bar as measured slopes disagree, HSE06's diffusivity at 300 °C was about 85 times two measured ones, which traps may lower. Models of films' anneals and transistors' drift that were built on like calculations have missed their tests against measurements.", "cell": {"atoms": "In50 Sc10 O90", "side_Å": 12.53, "film's_density_g/cm³": 6.45}, "site": "cell 6, site 117, an O that was chosen at random, apart from its cell's others", "charges": [{"charge": "+1", "start": {"hydrogen_is": "a hydroxyl", "hydrogen": [{"nearest_O_Å": 1.01, "next_O_Å": 1.61, "between_those_O_Å": 2.61, "nearest_O's_metals": "Sc at 2.13 Å (5 O), Sc at 2.18 Å (6 O), Sc at 2.52 Å (6 O)", "Bader_charge_e": 0.61}]}, "search": "28 relaxations at neighbouring places, 46 NEBs and 48 saddles", "hops": [{"hop": "the proton moves to another O", "saddles_on_the_way": 3, "H_moves_Å": [1.52], "film's_change": {"furthest_move": "O by 1.06 Å", "move_over_0.5_Å": "3 O", "bonds_broken": "2 In–O", "bonds_made": "2 In–O"}, "saddle": {"its_unstable_mode_moves_most": "H", "hydrogen": [{"nearest_O_Å": 1.228, "next_O_Å": 1.26, "between_those_O_Å": 2.49, "nearest_O's_metals": "Sc at 2.07 Å (5 O), Sc at 2.08 Å (6 O), In at 2.20 Å (6 O)", "Bader_charge_e": 0.6}], "atoms_within_3.5_Å_of_the_moving_H_xyz": "H 0.00 0.00 0.00; O -0.64 0.48 0.93; O 0.68 -0.44 -0.97; Sc 0.99 1.33 1.88; In -0.17 1.05 -2.29; Sc -0.95 -1.31 1.95; O 1.14 -0.87 2.12; O 0.38 2.43 -0.82; O -2.30 1.05 -1.26; In -1.64 2.38 0.42; In 0.27 -2.48 -1.52; O -2.29 -1.76 0.47; O 0.14 -3.11 0.60; In 3.10 -0.61 -1.18; Sc 2.09 -2.57 1.12", "imaginary_wavenumber_cm⁻¹": 1064}, "end": {"hydrogen_is": "a hydroxyl", "hydrogen": [{"nearest_O_Å": 0.981, "next_O_Å": 2.06, "between_those_O_Å": 2.99, "nearest_O's_metals": "Sc at 2.12 Å (5 O), Sc at 2.16 Å (6 O), In at 2.23 Å (6 O)", "Bader_charge_e": 0.59}]}, "end_over_the_start_eV": {"r²SCAN": 0.37, "HSE06": 0.5, "DD-PBE0": 0.49, "HISS": 0.6, "HSE06, relaxed": 0.49}, "barrier_eV": {"r²SCAN": 0.6, "HSE06": 0.76, "DD-PBE0": 0.76, "HISS": 0.95, "HSE06, relaxed": 0.75}, "barrier's_range_across_methods": {"eV": 0.34, "percent_of_their_mean": 45}, "zero-point_change_eV": -0.15, "rates": {"100 °C": {"prefactor_THz": 1900.0, "log10_of_the_rate_per_second": {"r²SCAN": 7.1, "HSE06": 5.0, "DD-PBE0": 5.0, "HISS": 2.5, "HSE06, relaxed": 5.2}, "range_in_decades": 4.6, "H's_rate_over_D's": 3.8}, "250 °C": {"prefactor_THz": 520.0, "log10_of_the_rate_per_second": {"r²SCAN": 8.9, "HSE06": 7.4, "DD-PBE0": 7.4, "HISS": 5.6, "HSE06, relaxed": 7.5}, "range_in_decades": 3.3, "H's_rate_over_D's": 2.6}, "400 °C": {"prefactor_THz": 270.0, "log10_of_the_rate_per_second": {"r²SCAN": 9.9, "HSE06": 8.7, "DD-PBE0": 8.8, "HISS": 7.4, "HSE06, relaxed": 8.8}, "range_in_decades": 2.6, "H's_rate_over_D's": 2.1}}}, {"hop": "the proton moves to another O", "saddles_on_the_way": 3, "H_moves_Å": [3.59], "film's_change": {"furthest_move": "O by 0.62 Å", "move_over_0.5_Å": "1 O and 1 Sc", "bonds_broken": "2 In–O"}, "saddle": {"its_unstable_mode_moves_most": "H", "hydrogen": [{"nearest_O_Å": 0.99, "next_O_Å": 1.81, "between_those_O_Å": 2.53, "nearest_O's_metals": "In at 2.07 Å (5 O), In at 2.16 Å (5 O), In at 2.25 Å (5 O)", "Bader_charge_e": 0.61}], "atoms_within_3.5_Å_of_the_moving_H_xyz": "H 0.00 0.00 0.00; O 0.81 -0.39 0.41; O -0.65 1.67 0.23; O -0.95 -0.70 -1.67; In -0.02 -2.19 1.01; In 1.12 1.55 1.53; Sc -1.15 1.39 -1.71; In 2.30 0.14 -1.07; O -2.17 -2.20 0.49; O 2.57 1.85 0.10; O 1.58 -1.11 -2.60; Sc 0.08 -2.49 -2.38; Sc -2.92 -1.18 -1.42", "imaginary_wavenumber_cm⁻¹": 136}, "end": {"hydrogen_is": "a hydroxyl", "hydrogen": [{"nearest_O_Å": 0.983, "next_O_Å": 1.68, "between_those_O_Å": 2.58, "nearest_O's_metals": "Sc at 2.12 Å (6 O), In at 2.13 Å (6 O)", "Bader_charge_e": 0.6}]}, "end_over_the_start_eV": {"r²SCAN": 0.42, "HSE06": 0.45, "DD-PBE0": 0.45, "HISS": 0.48, "HSE06, relaxed": 0.44}, "barrier_eV": {"r²SCAN": 0.73, "HSE06": 0.8, "DD-PBE0": 0.8, "HISS": 0.88, "HSE06, relaxed": 0.8}, "barrier's_range_across_methods": {"eV": 0.14, "percent_of_their_mean": 18}, "zero-point_change_eV": -0.02, "rates": {"100 °C": {"prefactor_THz": 6.7, "log10_of_the_rate_per_second": {"r²SCAN": 2.9, "HSE06": 2.0, "DD-PBE0": 2.0, "HISS": 1.0, "HSE06, relaxed": 2.0}, "range_in_decades": 1.9, "H's_rate_over_D's": 1.0}, "250 °C": {"prefactor_THz": 6.8, "log10_of_the_rate_per_second": {"r²SCAN": 5.8, "HSE06": 5.1, "DD-PBE0": 5.1, "HISS": 4.4, "HSE06, relaxed": 5.1}, "range_in_decades": 1.4, "H's_rate_over_D's": 1.0}, "400 °C": {"prefactor_THz": 7.0, "log10_of_the_rate_per_second": {"r²SCAN": 7.4, "HSE06": 6.8, "DD-PBE0": 6.9, "HISS": 6.3, "HSE06, relaxed": 6.8}, "range_in_decades": 1.1, "H's_rate_over_D's": 1.0}}}, {"hop": "the proton moves to another O", "saddles_on_the_way": 4, "at_the_highest": "a rearrangement on the way", "H_moves_Å": [3.39], "film's_change": {"furthest_move": "O by 1.08 Å", "move_over_0.5_Å": "8 O, 1 Sc and 2 In", "bonds_broken": "4 In–O and 2 Sc–O", "bonds_made": "4 In–O and 2 Sc–O"}, "saddle": {"its_unstable_mode_moves_most": "Sc", "hydrogen": [{"nearest_O_Å": 1.017, "next_O_Å": 1.53, "between_those_O_Å": 2.54, "nearest_O's_metals": "In at 2.24 Å (5 O), In at 2.35 Å (5 O), In at 2.43 Å (6 O)", "Bader_charge_e": 0.58}], "moving_O's_metals": "In at 2.03 Å (6 O), In at 2.06 Å (6 O), In at 2.12 Å (6 O)", "atoms_within_3.5_Å_of_the_moving_O_xyz": "O 0.00 0.00 0.00; In 1.87 0.78 0.18; In -1.19 -1.19 -1.19; In -0.81 1.47 1.29; O 1.09 1.04 2.28; O -0.43 -2.82 -0.12; O 0.88 -1.27 -2.46; O -1.39 -0.30 2.61; O 1.74 1.43 -1.97; O -2.31 1.95 -0.03; Sc 1.52 -2.62 0.20; O 0.81 2.94 0.44; O -2.89 -1.08 0.06; O 2.93 -1.12 -0.54; O 1.64 -1.90 2.01; O -1.75 0.29 -2.77; In 0.30 0.58 -3.34; In 0.50 -0.76 3.29", "imaginary_wavenumber_cm⁻¹": 56}, "end": {"hydrogen_is": "a hydroxyl", "hydrogen": [{"nearest_O_Å": 1.012, "next_O_Å": 1.49, "between_those_O_Å": 2.48, "nearest_O's_metals": "In at 2.18 Å (5 O), In at 2.33 Å (5 O), In at 2.41 Å (6 O)", "Bader_charge_e": 0.59}]}, "end_over_the_start_eV": {"r²SCAN": 0.63, "HSE06": 0.74, "DD-PBE0": 0.74, "HISS": 0.87, "HSE06, relaxed": 0.73}, "barrier_eV": {"r²SCAN": 0.99, "HSE06": 1.03, "DD-PBE0": 1.03, "HISS": 1.08, "HSE06, relaxed": 1.03}, "barrier's_range_across_methods": {"eV": 0.09, "percent_of_their_mean": 9}, "zero-point_change_eV": -0.01, "other_saddles_that_slow_it": [{"over_r²SCAN's_highest_eV": {"r²SCAN": 0.0, "HSE06": 0.02, "DD-PBE0": 0.02, "HISS": 0.05}, "imaginary_wavenumber_cm⁻¹": 478, "zero-point_change_eV": -0.1, "prefactor_THz": {"100 °C": 98.0, "250 °C": 50.0, "400 °C": 35.0}}], "rates": {"100 °C": {"prefactor_THz": 6.7, "log10_of_the_rate_per_second": {"r²SCAN": -0.6, "HSE06": -1.1, "DD-PBE0": -1.1, "HISS": -1.9, "HSE06, relaxed": -1.1}, "range_in_decades": 1.4, "H's_rate_over_D's": 1.1}, "250 °C": {"prefactor_THz": 6.9, "log10_of_the_rate_per_second": {"r²SCAN": 3.3, "HSE06": 2.9, "DD-PBE0": 2.8, "HISS": 2.2, "HSE06, relaxed": 2.9}, "range_in_decades": 1.0, "H's_rate_over_D's": 1.1}, "400 °C": {"prefactor_THz": 7.0, "log10_of_the_rate_per_second": {"r²SCAN": 5.4, "HSE06": 5.0, "DD-PBE0": 5.0, "HISS": 4.6, "HSE06, relaxed": 5.1}, "range_in_decades": 0.8, "H's_rate_over_D's": 1.1}}, "notes": ["Its rates, and H's over D's (in r²SCAN), count the other saddle given too, while the barrier and the prefactor beside them are those of r²SCAN's highest alone. A height over it is from single points at both saddles, as the search left them, with spin tested only at a narrow gap. Relaxed HSE06 takes HSE06's."]}], "notes": ["It also shifts to and from a neighbouring place, over less than 0.2 eV and with too low a barrier back to count as a hop."]}, {"charge": "−1", "start": {"hydrogen_is": "H on metal", "hydrogen": [{"nearest_O_Å": 2.474, "its_metals": "In at 1.76 Å (4 O), Sc at 2.13 Å (5 O)", "Bader_charge_e": -0.42}]}, "search": "43 relaxations at neighbouring places, 19 NEBs and 22 saddles", "ionising": "It can give electrons to the conduction band, as it becomes a hydroxyl. In r²SCAN the lowest such way found has its top 0.54 eV over the start. That is only an upper bound, and has no rate, since the band lies well over its true edge at this k-point. That way is lower than any hop that was found at this charge, so in r²SCAN it would probably ionise first.", "hops": [{"hop": "H moves among the metals", "saddles_on_the_way": 1, "at_the_highest": "a rearrangement on the way", "H_moves_Å": [2.29], "film's_change": {"furthest_move": "O by 1.08 Å", "move_over_0.5_Å": "3 O and 2 In", "bonds_broken": "5 In–O", "bonds_made": "3 In–O"}, "saddle": {"its_unstable_mode_moves_most": "O", "hydrogen": [{"nearest_O_Å": 2.317, "its_metals": "In at 1.96 Å (5 O), In at 2.13 Å (4 O), In at 2.29 Å (6 O)", "Bader_charge_e": -0.49}], "moving_O's_metals": "Sc at 2.02 Å (6 O), Sc at 2.17 Å (6 O), In at 2.41 Å (5 O), In at 2.55 Å (6 O)", "atoms_within_3.5_Å_of_the_moving_O_xyz": "O 0.00 0.00 0.00; Sc 0.68 -1.83 -0.53; Sc 0.20 1.19 -1.80; H 0.75 2.11 0.58; In 2.19 0.78 0.62; In -2.45 -0.72 0.06; O 0.85 -0.83 -2.39; In -0.14 -0.68 2.68; O -2.45 1.42 0.09; O 0.71 -2.31 1.63; O -1.28 -2.63 -0.28; In -1.19 2.44 1.40; O 2.73 -1.39 0.11; O -0.27 1.34 2.88; O -2.08 -1.44 2.12; O 2.83 1.04 -1.50; O 2.20 0.02 2.64", "imaginary_wavenumber_cm⁻¹": 98}, "end": {"hydrogen_is": "H on metal", "hydrogen": [{"nearest_O_Å": 2.305, "its_metals": "In at 1.78 Å (5 O), Sc at 2.14 Å (5 O)", "Bader_charge_e": -0.45}]}, "end_over_the_start_eV": {"r²SCAN": 0.44, "HSE06": 0.47, "DD-PBE0": 0.46, "HISS": 0.52, "HSE06, relaxed": 0.45}, "barrier_eV": {"r²SCAN": 0.64, "HSE06": 0.65, "DD-PBE0": 0.66, "HISS": 0.74, "HSE06, relaxed": 0.66}, "barrier's_range_across_methods": {"eV": 0.1, "percent_of_their_mean": 15}, "zero-point_change_eV": -0.07, "rates": {"100 °C": {"prefactor_THz": 460.0, "log10_of_the_rate_per_second": {"r²SCAN": 6.1, "HSE06": 5.8, "DD-PBE0": 5.8, "HISS": 4.7, "HSE06, relaxed": 5.8}, "range_in_decades": 1.3, "H's_rate_over_D's": 1.2}, "250 °C": {"prefactor_THz": 360.0, "log10_of_the_rate_per_second": {"r²SCAN": 8.4, "HSE06": 8.2, "DD-PBE0": 8.2, "HISS": 7.5, "HSE06, relaxed": 8.2}, "range_in_decades": 0.9, "H's_rate_over_D's": 1.1}, "400 °C": {"prefactor_THz": 320.0, "log10_of_the_rate_per_second": {"r²SCAN": 9.7, "HSE06": 9.6, "DD-PBE0": 9.6, "HISS": 9.0, "HSE06, relaxed": 9.6}, "range_in_decades": 0.7, "H's_rate_over_D's": 1.1}}}, {"hop": "from H on metal to a hydroxyl", "saddles_on_the_way": 2, "H_moves_Å": [1.45], "film's_change": {"furthest_move": "O by 1.60 Å", "move_over_0.5_Å": "1 O and 1 In", "bonds_broken": "2 In–O", "bonds_made": "1 In–O"}, "saddle": {"its_unstable_mode_moves_most": "H", "hydrogen": [{"nearest_O_Å": 1.654, "its_metals": "In at 1.72 Å (3 O)", "Bader_charge_e": -0.15}], "atoms_within_3.5_Å_of_the_moving_H_xyz": "H 0.00 0.00 0.00; O -0.34 -1.22 -1.06; In 0.63 0.72 1.43; Sc 1.72 -0.82 -1.81; In -2.46 -0.27 -1.06; O 2.30 -1.79 0.04; O 0.11 2.52 -1.75; In -0.79 -3.06 -0.14; O -0.85 0.67 2.98; O 1.86 2.42 1.03; O -3.09 0.47 0.81; O 1.80 -0.47 2.67; O 2.77 1.04 -1.53; O 0.49 -0.37 -3.39; O -1.00 3.05 1.32", "imaginary_wavenumber_cm⁻¹": 292}, "end": {"hydrogen_is": "a hydroxyl", "hydrogen": [{"nearest_O_Å": 0.992, "next_O_Å": 2.73, "between_those_O_Å": 2.94, "nearest_O's_metals": "In at 2.17 Å (6 O), In at 2.38 Å (6 O), Sc at 2.58 Å (6 O)", "Bader_charge_e": 0.45}], "trapped_electrons": {"of_the_highest_filled_level": "In with 3 O has 25% (and gains 0.82 e)"}}, "end_over_the_start_eV": {"r²SCAN": 0.01, "HSE06": -0.08, "DD-PBE0": -0.06, "HISS": 0.07, "HSE06, relaxed": -0.1}, "barrier_eV": {"r²SCAN": 0.8, "HSE06": 0.77, "DD-PBE0": 0.77, "HISS": 0.8, "HSE06, relaxed": 0.77}, "barrier's_range_across_methods": {"eV": 0.03, "percent_of_their_mean": 4}, "zero-point_change_eV": -0.07, "rates": {"100 °C": {"prefactor_THz": 79.0, "log10_of_the_rate_per_second": {"r²SCAN": 3.2, "HSE06": 3.5, "DD-PBE0": 3.5, "HISS": 3.1, "HSE06, relaxed": 3.5}, "range_in_decades": 0.4, "H's_rate_over_D's": 1.6}, "250 °C": {"prefactor_THz": 58.0, "log10_of_the_rate_per_second": {"r²SCAN": 6.1, "HSE06": 6.3, "DD-PBE0": 6.3, "HISS": 6.1, "HSE06, relaxed": 6.4}, "range_in_decades": 0.3, "H's_rate_over_D's": 1.4}, "400 °C": {"prefactor_THz": 51.0, "log10_of_the_rate_per_second": {"r²SCAN": 7.7, "HSE06": 7.9, "DD-PBE0": 7.9, "HISS": 7.7, "HSE06, relaxed": 7.9}, "range_in_decades": 0.2, "H's_rate_over_D's": 1.3}}, "notes": ["At the end, in r²SCAN and HSE06, the highest filled level lies over the conduction edge or within 0.3 eV of it, so in a larger cell the band may take its electrons."]}]}], "note_on_the_runs": "A run of rough relaxations has up to four, with the time of all and the steps of the longest.", "run_times": ["rough r²SCAN relaxations of a search, in our DFT code, 21 runs (151 atoms): 94 to 2,032 s each on 4 vCPUs (AMD EPYC, Intel Xeon).", "rough r²SCAN bands, with their saddles and descents, in our DFT code, 65 runs (151 atoms): 211 to 3,399 s each on 4 vCPUs (AMD EPYC, Intel Xeon).", "r²SCAN saddle search and single point, in our DFT code, 6 runs (151 atoms): 288 to 815 s each on 8 vCPUs (AMD EPYC, Intel Xeon).", "single points in HSE06, DD-PBE0, HISS, with the search for lower states, in our DFT code, 10 runs (151 atoms): 588 to 2,146 s each on 16 vCPUs (AMD EPYC, Intel Xeon).", "HSE06 saddle search and single point, in our DFT code, 5 runs (151 atoms): 538 to 1,043 s each on 16 vCPUs (AMD EPYC, Intel Xeon).", "r²SCAN relaxation and single point, in our DFT code, 5 runs (151 atoms): 216 to 692 s each on 8 vCPUs (Intel Xeon).", "HSE06 relaxation and single point, in our DFT code, 5 runs (151 atoms): 323 to 937 s each on 16 vCPUs (AMD EPYC, Intel Xeon).", "the whole cell's rough r²SCAN force constants, by finite differences, in our DFT code, 8 runs (151 atoms): 153 to 249 s each on one H100.", "single points in r²SCAN, HSE06, DD-PBE0, HISS, with the search for lower states, in our DFT code, 2 runs (151 atoms): 52 to 61 s each on one H100."]}